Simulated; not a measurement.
{"formula": "CaAuF4", "space_group": "I4/mcm", "property": "refractive index and optical absorption", "method": {"name": "r²SCAN by independent particles, moved to HSE06's gap, without excitons, local fields, phonons or spin–orbit coupling", "program": "dft", "known_error": "We have no test on magnets, and in our tests on 54 other crystals with direct gaps over 1.2 eV, it missed the refractive index measured below the gap by 3% on average."}, "notes": ["Spin–orbit coupling, which is left out, narrows the band gap by an estimated 0.11 eV, and may move the onsets by as much.", "The onsets share the error of HSE06's gap. We have no test on such magnets, and in our tests on 44 magnetic insulators of 3d metals HSE06 missed the measured gap by 0.7 eV on average.", "The remaining notes are on the crystal's structure and ground state.", "With spin–orbit coupling a gap in r²SCAN is usually too narrow, so it needn't be nearer the real one than the gap without.", "r²SCAN can choose the wrong magnetic order, or give one to a crystal that really has none."], "caution": "Some of these results are doubtful; see the notes after them.", "structure": {"cell": {"a": 5.525, "c": 11.099}, "sites": [["Ca", "4a", 0, 0, 0.25], ["Au", "4d", 0, 0.5, 0], ["F", "16l", 0.1859, 0.6859, 0.1388]], "relaxed_in": "r²SCAN", "starting_structure": "a calculated one from the Alexandria database"}, "values": {"refractive_index_at_long_wavelengths": 1.67, "electronic_permittivity": 2.8, "refractive_index_at_589_nm": 1.72, "refractive_index_at_589_nm_by_polarisation": {"across c": 1.67, "along c": 1.82}, "birefringence_at_long_wavelengths": 0.111, "birefringence_at_589_nm": 0.156, "abbe_number": 12, "onset_of_direct_absorption_at_1_per_μm_eV": 3.11, "onset_above_band_gap_eV": 0.03, "onset_of_direct_absorption_at_10_per_μm_eV": 3.11, "direct_absorption_at_589_nm_per_μm": 0, "efficiency_of_an_ideal_solar_cell_0.5_μm_thick_by_direct_absorption_percent": 0.9}, "ground_state": {"method": "r²SCAN", "program": "dft", "energy_above_hull_meV_per_atom": 63, "magnetic_order": "antiferromagnetic"}, "notes_on_the_results": {"notes": ["Every transition is moved up by 1.58 eV, which makes the least direct gap 3.11 eV, as in HSE06. The band gap in HSE06 is 3.09 eV, and without phonons nothing is absorbed between the two.", "The transition across r²SCAN's least direct gap is weak: its Kane energy 2|p|²/m is 0.07 eV, as a mean over polarisations (0.00 across c and 0.20 along c). Several states lie at each end, and the Kane energy is summed over those at one end. No transition at that point up to 3.0 eV higher has a mean Kane energy of 1 eV. But absorption is strong just above that gap, so the transition across the least direct gap doesn't describe the edge.", "Up to 10 eV, the mean ε₂, smoothed by 0.1 eV, has a peak of 3.2 at 7.1 eV.", "Sunlight (AM1.5G) offers 1.4 mA/cm² above the band gap of 3.09 eV, of which a film 500 nm thick on a mirror, with no reflection at its front, absorbs 0.4. With only the radiative loss of a perfect absorber with that gap, a film's efficiency would be 0.9%. That is as uncertain as the absorption near the edge.", "The shift exceeds the gap that it corrects, so the strength of the absorption near the edge is uncertain. Where that absorption is strong, the index is uncertain too, even at long wavelengths. In a magnet one shift for all transitions is crude, and those within an ion's own shell, which colour many such crystals, are missing. If p, d or f levels of Au form a band edge, spin–orbit coupling mixes them, which can brighten a weak or forbidden transition, though not one that parity forbids.", "The remaining notes are on the crystal's structure and ground state.", "Without a U, the gap in r²SCAN of a compound with moments on an open d shell can be several times too narrow."]}, "run_times": {"this_property": ["HSE06 single point with band energies (24 atoms, 32 k-points, bands at 2 k-points, spin-polarised): 43 s on 16 vCPUs (AMD EPYC).", "r²SCAN single point with independent-particle optics (24 atoms, 128 k-points, 207 bands, k·p interpolation between the k-points, spin-polarised): 55 s on 16 vCPUs (AMD EPYC).", "r²SCAN single point with independent-particle optics (24 atoms, 128 k-points, 1 k-point for the optics, 55 empty bands, spin-polarised): 37 s on 16 vCPUs (AMD EPYC).", "Together these used 36 vCPU-minutes."]}}